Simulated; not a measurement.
{"formula": "Pd14AgSn", "space_group": "P4/mmm", "property": "Mössbauer parameters", "of": {"nucleus": "119Sn"}, "method": {"name": "r²SCAN", "program": "dft", "known_error": "In our tests its isomer shifts missed 27 measured ones by 0.12 mm/s on average, and its splittings were typically a quarter off, and too large for tin(II)."}, "notes": ["The parameters are for atoms at rest. Velocities are for the γ ray of 23.87 keV. The splitting has the sign of eQVzz, for the excited level's tabulated quadrupole moment Q of −132 mb (Stone, IAEA, INDC(NDS)-0833, 2021).", "The isomer shift is against CaSnO₃ or SnO₂, from the density at the nucleus by a straight line that is fitted to the measured shifts of 27 sites. How well it ranks similar crystals hasn't been tested.", "Spin–orbit coupling is left out, which can move the gradients at and beside Sn. In our tests it moved some heavy elements' by next to nothing, and Bi's in Bi₂Se₃ by over half."], "structure": {"cell": {"a": 5.573, "c": 7.883}, "sites": [["Pd", "1a", 0, 0, 0], ["Pd", "1c", 0.5, 0.5, 0], ["Pd", "2e", 0, 0.5, 0.5], ["Pd", "2f", 0, 0.5, 0], ["Pd", "8r", 0.2508, 0.2508, 0.2482], ["Ag", "1b", 0, 0, 0.5], ["Sn", "1d", 0.5, 0.5, 0.5]], "relaxed_in": "r²SCAN", "starting_structure": "a calculated one from the Alexandria database"}, "values": {"sites": {"Sn": {"isomer_shift_mm_per_s": 1.44, "quadrupole_splitting_mm_per_s": 0.11, "Vzz_1e21_V_per_m2": -1.34, "asymmetry": 0, "Vzz_axis": "along c"}}}, "ground_state": {"method": "r²SCAN", "program": "dft", "energy_above_hull_meV_per_atom": 6, "magnetic_order": "none"}, "notes_on_the_results": {"notes": ["By Löwdin's projections, Sn's valence shell holds 1.31 s and 2.56 p electrons, of which the p orbital along the axis of Vzz holds 0.86 electrons, and the two across it 0.85 each on average. These counts move charge from anions to cations, so they compare only between sites with like neighbours, and to about 0.03 electron. In our tests an imbalance of under 0.2 electron followed the gradient poorly. In a few test crystals an s electron was worth about +3.6 mm/s of shift, and a p electron −0.4."]}, "run_times": {"this_property": ["r²SCAN single point with electric field gradients (16 atoms, 768 k-points): 14 s on 16 vCPUs (AMD EPYC).", "r²SCAN single point with electric field gradients (16 atoms, 392 k-points): 30 s on 4 vCPUs (AMD EPYC).", "r²SCAN single point (16 atoms, 864 k-points): 25 s on 16 vCPUs (AMD EPYC).", "Together these used 12 vCPU-minutes."]}}